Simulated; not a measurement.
{"step": "Hf(CH3)2(Cp)* → Hf(CH3)2* + (Cp)*", "abbreviations": {"Cp": "cyclopentadienyl, C5H5"}, "face": "HfN(100)", "about": "Part of a network of reactions for the thermal atomic layer deposition of HfN on itself. The slab was cut from the crystal at rev-vdW-DF2's lattice (a = 4.529 Å), and is 6.9 Å thick, with its lowest 50% of atoms held and Hf and N outermost. In rev-vdW-DF2 it had the lowest surface energy of 6 endings with the film's own formula, of 6 low-index faces that aren't polar, each in its smallest cell. In rev-vdW-DF2's tests of this slab with Cl, CO and an adatom, a finer k-mesh than the energies' moved an energy of adsorption by up to 0.02 eV (1.1%), a wider cell (where the site was the same) by 0.01 eV (0.6%), and more held layers by 0.07 eV (3.0%), where the percentages are of those energies' mean size. Its low work function can bring the program's warning of density in the vacuum, but 7.5 Å more vacuum moved the energies of NH₃, NH₂ and Br by at most 0.001 eV (0.1% of their binding). Vibrations are taken on a rigid slab, so by the reduced mass the stretch of a bond to one of its N, other than H's, can be a quarter or more too low.", "method": "Plane-wave PAW DFT in our DFT code. rev-vdW-DF2 made the structures and vibrations, from starts that learned potentials proposed, and r²SCAN+rVV10, optB88-vdW and RPBE are single points on those structures. optB88-vdW is close kin to rev-vdW-DF2, so their agreement shows little, and RPBE has no dispersion, so it binds large fragments too weakly. A star marks what is adsorbed. Each fragment is alone in its cell on a clean face, where a film that grows is crowded and rough. Energies are electronic, with no zero-point energy unless they say so. The slab is Hf40N40, with its lowest 40 atoms held, in a cell of 1.03 nm² by 25 Å, with a dipole correction. Its k-mesh is 2×2 shifted for structures and 3×3 for energies, which are extrapolated from a Gaussian smearing of 0.2 eV. Each energy had a search for lower electronic states. rev-vdW-DF2's also tested for a magnet, and the other methods have spin only where it found one. Wavenumbers are with the slab held still, so by the reduced mass the stretch of a bond to one of its atoms is too low, by up to about half where that atom is much the lighter. Reactants and products are each at their lowest found, and apart, from runs that aren't among those timed here. Atoms count as bonded within 1.22 times the sum of their covalent radii plus 0.1 Å, and hollows of different stacking aren't told apart.", "search": "The learned potential PET-MAD began 32 scans, and refined the lowest. Another learned potential climbed from 32 copies of the lowest tops. DFT tried 2 of the lowest paths, and a lower one may exist. Moves between sites and conformers are taken to be faster than the step. One calculator jumped between all these structures, which is the likely cause of any warning on its trajectory's energy.", "known_errors": ["Against 15 barriers of small molecules on Ru, Rh, Ir and NiAl, derived from measurements (three are those of functionals that match molecular beams, one of them RPBE), the mean absolute error was 0.41 eV (46% of the mean size) in rev-vdW-DF2, 0.50 (55%) in r²SCAN+rVV10, 0.35 (39%) in optB88-vdW and 0.16 (18%) in RPBE. On average rev-vdW-DF2 put the 7 from the gas 0.56 eV (77%) too low, the 5 splittings on the surface 0.29 eV (31%) too low and the 3 recombinations 0.28 eV (22%) too high. In rev-vdW-DF2, 29 differences between them of over 0.2 eV (0.87 on average) were 58% off, and 86% had the right sign. So rev-vdW-DF2 missed our pass mark (0.2 eV and 25%, with differences under 50% off and 85% right in sign). RPBE met it. Trends between faces are barely tested. No measured case had a halogen, a precursor or a large ligand, or was on Mo or a silicide.", "In all 26 whole reactions that were checked against tabulated enthalpies (of metal halides, carbonyls and RuO₄), all four methods put the way from the gaseous precursor to the film too far uphill, by a mean 1.6 to 1.9 eV a molecule (47% to 57% of the mean size). Their spread doesn't show this error, and how it's shared among the steps is unknown.", "A random 162 steps were searched again on PET-MAD alone, about three times as hard and from another seed. In rev-vdW-DF2 its top was over 0.1 eV lower (about 14% of a typical barrier) in 24, and that much higher in 11. Only 10 of the lower ones were converged saddles that lead to the products, and those were at most 0.5 eV lower.", "As a test of the program alone, VASP made r²SCAN+rVV10 single points on the same structures for 1099 steps of smaller fragments without spin. Its barriers differed from our DFT code's by a mean 0.004 eV (0.6% of their mean size), and by at most 0.03."], "outcome": "On the lowest proposed path DFT found no saddle, and its products relaxed straight back to the reactants. The path may rise further, so the barrier is a lower bound for it. The top is no stationary point: DFT relaxed it with its reacting coordinates held where PET-MAD's path was highest, and with springs on any other bond within the adsorbate that was about to part.", "reaction_energy_eV": {"rev-vdW-DF2": 0.58, "r²SCAN+rVV10": 0.49, "optB88-vdW": 0.48, "RPBE": 0.73, "range": "0.25 eV, 44% of their mean size (0.10 eV without RPBE)", "signs": "agree"}, "in_rev-vdW-DF2": {"apart": {"Hf(CH3)2(Cp)*": "Hf to 4 Hf and 1 N; C to 1 Hf (×2); H to 1 Hf (×2)", "Hf(CH3)2*": "Hf to 4 Hf and 1 N; C to 1 Hf (×2)", "(Cp)*": "C to 1 Hf (×2)"}, "along_the_path": {"before": {"eV_against_the_top_on_the_structures_mesh": -0.29, "parting_Hf1–C10_Å": 2.73, "bonded": "Hf to 4 Hf and 1 N; C to 1 Hf (×4)"}, "top": {"eV_against_the_top_on_the_structures_mesh": 0.0, "parting_Hf1–C10_Å": 4.24, "bonded": "Hf to 4 Hf and 1 N; C to 1 Hf (×3)"}}, "at_the_top": {"bonds_to_the_slab_Å": {"Hf1–N(s)": [2.1], "Hf1–Hf(s)": [2.92, 3.08, 3.15, 3.33], "C2–Hf(s)": [2.49], "C6–Hf(s)": [2.65], "C16–Hf(s)": [2.44]}, "own_bonds_Å": {"Hf1–C2": 2.25, "Hf1–C6": 2.21, "C10–C12": 1.42, "C12–C14": 1.39, "C14–C16": 1.45, "C10–C18": 1.39, "C16–C18": 1.44}, "bader_charge_e": -0.7, "bader_charges_e": {"Hf1": 1.23, "C2": -0.63, "C6": -0.59, "C10": -0.08, "C12": -0.07, "C14": -0.13, "C16": -0.31, "C18": -0.09}, "work_function_eV": {"clean": 2.87, "with_it": 3.49}, "d_band_centre_of_the_bonded_atoms_when_clean_eV": 1.44, "largest_move_of_a_slab_atom_Å": 0.16, "wavenumbers_cm-1": "34 44 63 70 78 89 116 148 152 168 206 214 232 237 281 326 399 468 484 500 536 591 610 658 690 720 807 818 836 863 976 995 1045 1056 1114 1146 1175 1231 1309 1330 1332 1358 1365 1366 1406 1456 2728 2826 2880 2883 2915 2922 3010 3082 3087 3103 3113"}}, "notes": ["Another path has a saddle in rev-vdW-DF2, at +0.63 eV from this top."], "run_times": ["a search for a fragment's poses with the learned potential PET-MAD (99 atoms): 601 s on 16 vCPUs (AMD EPYC).", "a search for a step's saddles with the learned potential PET-MAD (99 atoms): 2,323 s on 16 vCPUs (AMD EPYC).", "rev-vdW-DF2 search for a saddle and its ends in our DFT code, with the learned potential PET-MAD choosing the steps, 2 runs (99 atoms): 589 to 4,877 s each on 16 vCPUs (Intel Xeon).", "rev-vdW-DF2 relaxation of a slab in our DFT code (80 atoms): 41 s on 16 vCPUs (AMD EPYC).", "rev-vdW-DF2 single point on a slab in our DFT code, with a search for lower electronic states, 3 runs (80 to 99 atoms): 50 to 1,028 s each on 16 vCPUs (AMD EPYC, Intel Xeon).", "r²SCAN+rVV10 single point on a slab in our DFT code, with a search for lower electronic states, 2 runs (80 to 99 atoms): 185 to 448 s each on 16 vCPUs (AMD EPYC, Intel Xeon).", "optB88-vdW single point on a slab in our DFT code, with a search for lower electronic states, 2 runs (80 to 99 atoms): 68 to 125 s each on 16 vCPUs (AMD EPYC).", "RPBE single point on a slab in our DFT code, with a search for lower electronic states, 2 runs (80 to 99 atoms): 60 to 98 s each on 16 vCPUs (AMD EPYC).", "searches for saddles and their ends with a learned potential, and not DFT (99 atoms): 27 s on one shared H100.", "rev-vdW-DF2 force constants of an adsorbate by finite differences in our DFT code, 4 runs (99 atoms): 641 to 1,494 s each on 16 vCPUs (AMD EPYC, Intel Xeon)."]}